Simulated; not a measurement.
{"film": "Mo", "face": "Mo(110)", "precursor": "MoOCl4", "co_reactants": ["HI", "H2"], "about": "A calculated cycle of thermal atomic layer deposition (ALD), in growth on one face of the film itself, so it says nothing of nucleation on another material. Its values are calculated, and use a measurement only where they say so. The precursor and the process may never have been tried, and volatility wasn't calculated. * marks an adsorbed species, (g) a gas and (s) a solid. Formulas show which atoms are joined, and no multiple bonds.", "caveat": "In rev-vdW-DF2's tests of this slab with Cl, CO and an adatom, a finer k-mesh than the energies' moved an energy of adsorption by up to 0.03 eV (1.5%), a wider cell (where the site was the same) by 0.02 eV (0.8%), and more held layers by 0.02 eV (0.9%), where the percentages are of those energies' mean size.", "series": ["Thermal ALD on Mo(110) with HI and then H2, in which the metal's precursor changes", "Thermal ALD on Mo(110) from MoOCl4, in which the co-reactant changes", "Thermal ALD from MoOCl4 and HI and then H2, in which the film or its face changes"], "conditions": "MoOCl4 at 10 Pa for 2 s, then HI at 100 Pa for 10 s, then H2 at 100 Pa for 10 s, each followed by 5 s in vacuum.", "method": {"slab": "The slab was cut from the crystal at rev-vdW-DF2's lattice (a = 3.149 Å), and is 6.7 Å thick, with its lowest 50% of atoms held.", "dft": "Plane-wave PAW DFT in our DFT code. Each adsorbed fragment and each step was calculated alone on a slab about 11 to 14 Å wide. Learned potentials proposed poses and paths, and rev-vdW-DF2 gave the structures and the adsorbates' harmonic vibrations. r²SCAN+rVV10, optB88-vdW and RPBE are single points on those. optB88-vdW is close kin to rev-vdW-DF2, so their agreement shows little. RPBE has no dispersion, and can leave a molecule unbound on those structures, which acts as a false barrier to its landing, so its kinetics means little for bulky precursors.", "network": "The steps were listed by rule: the loss of each ligand, the scissions of small fragments, chosen transfers of H and of ligands, and the ways to volatile products. A step outside that list may be faster. A metal complex or silane that any of our cycles doses is taken only in the pose in which it lands, even where a step makes it on the face. Some have a form that is lower by 0.2 to about 2 eV, so such a step can be far too slow.", "rates": "Harmonic transition-state theory, on the adsorbates' own modes less a saddle's lowest, with those under 50 cm⁻¹ raised to that, and ideal gases with their full entropy. There's no tunnelling, and equivalent paths count once. Diffusion and a molecule's landing in its adsorbed state are assumed to have no barrier. An atom joins or leaves a solid, with no barrier, as a bare adatom. On a flat face a lone one usually lies well above the solid, so the last ligand may leave more easily at a real step or island. A metal atom can also do so with one of the face's O, as at a kink, and in a further run with one halogen. Either can give etching, which may or may not be real. Where DFT's layers of a compound film's own elements, or of Al or Zn, gather into islands, atoms also pass straight between those and the solids, which can speed etching as well as growth, though a step's values are a lone adatom's. Other atoms first have to leave theirs.", "simulation": "Our own mean-field rate equations, with 15 sites a nm² and nothing fitted to measurements, ran from the clean face for up to 100 cycles. Residues can go on building up for thousands, so even a growth that isn't marked as still changing may later fall, or stop. By-products never return, one with a metal, Si or B but no C or H leaves no faster than its vapour pressure in that functional allows (where it isn't also a reactant, and the calculated solids and 100 Pa of O2 can make it up; RPBE's is often many powers of ten above the others', and can give false etching), and the face keeps its structure. In a cycle, residues stay on top and block the face, and a solid that their chemical potentials favour is only noted. The precursor was also run by itself, on the steps that all its cycles on this face share, and once more with its metal's carbides, nitrides, oxides and phosphides free to grow and one atomic layer of the film within reach. Any carbon of its own can also become graphite, with no barrier, in a third such run, and in no other. In those three its own O, and its N except on a nitride, are crowded as its other fragments are. No other solid has a surface of its own, so the model can miss the growth of an oxide that ends a real window. The cycles ended sooner only where they repeated exactly, or were very slow to integrate. Any others are marked as still changing if their deposit varied by over 5% plus 0.005 atoms a nm² in the last 30, unless they swing. A swing's mean can depend on the time steps. Bare foreign adatoms that are under 1e-20 a site name no solid, unless the face also holds islands of them, or bare carbon chains. A gas whose solids weren't calculated is assumed to have another halide's vapour pressure: MoOI4 takes MoOBr4's. In rev-vdW-DF2 at 300 °C, 37 pairs of one metal's like chlorides, bromides and iodides, of which at least one was under 100 Pa, differed by a mean 0.8 powers of ten (6% of the free energy of vaporisation), and Mo's and Rh's fluorides by up to 4.", "crowding": "A fragment's binding weakens as in DFT's layers of it, or of one with the same two or more atoms other than H, and steeply beyond the densest, which a small cell can make too sharp for a large ligand. Any other, and NH3, is raised by the layer's spreading pressure times its van der Waals footprint, and if it's volatile by at most its binding. Any attraction in DFT's layers is left out, unless single atoms gather into islands. A gas with a calculated vapour pressure counts as volatile above 1e-4 Pa, a sharp switch that can itself start or stop the growth. Only this cycle's own layers lend their curves, so another cycle on this face may crowd the same fragment differently. A molecule that may lie on top of the layer takes almost no room, so one that evaporates slowly can pile up past a layer. A metal complex's saddle is raised as its reactants are, and any other by the mean of its two sides. There are no hydrogen bonds between unlike species, so NH3 and H2O are hindered too much. In 5678 of our rev-vdW-DF2 calculations of a fragment or a saddle in a layer of another, made after this rule was chosen, the mean rise was 0.52 eV, and 0.80 eV by this rule, whose mean error was 0.50 eV (77% of the rises' mean size). 40% of those layers were of O, CO, Cl or F, and 75% on pure metals. A full layer can jam, since a step's products need their whole size in it, which can give a false lack of growth. Growth can be very sensitive to those sizes: making one residue 7% smaller cut one cycle's a hundredfold, and giving fragments that differ only in H their own sizes, in place of one, moved some onsets by over 200 K, in several functionals alike. The model also assumes that H crowds only H, that bare metal atoms crowd only each other, that a co-reactant's own O, N, halogen, Si, B, Al or Zn species crowd only each other (but for O beside a halide or oxide precursor), and that all the rest crowd each other. In DFT's layers those groups do crowd each other. The assumption stands in for a real layer's defects and for reactions on top of it, so the groups' amounts can add up to more than a real face holds. One further run has a single group."}, "checks_against_measurements": ["This model missed our pass mark against published processes (70% of each outcome right, and temperatures within 50 K, better than guessing their median and 75% in order). So did an earlier version, whose cases guided its changes. It ran at its own doses, on flat faces, and is fitted to no case, but wasn't built blind to any. Growth counted, self-limited or not, at any temperature that the paper tried, unless one foreign solid stayed favoured. The figures are rev-vdW-DF2's. Its new cases are too few for a pass. Of 6 processes that grew the metal, it grew it in 3, but all of those are just old cases with one more dose. In 6 that grew an oxide or a nitride, it grew no metal, but nothing else either. For 7 precursors, its temperatures of decomposition were a mean 219 K from the published ones (42% of the absolute temperature; +162 K with its sign), or 120 K (23%; +40 K) if their carbon can become graphite, against 85 K for guessing their median. Many of the published ones are only upper bounds, and one is disputed. On the old cases, which are no test of the changes, it grew the metal in 19 of the 24 that did (RPBE in 4, and rev-vdW-DF2 in 2 if every adsorbate crowds every other), and wrongly in 3 of the 11 that didn't. It was off by 78 K (16%; +58 K) in 18 lowest reported temperatures of growth, against 47 K for guessing, and by 267 K (50%; +255 K) in 8 of decomposition, or 126 K (24%; +37 K) with graphite, against 86 K. Temperatures outside 50 to 650 °C count as those ends, and without graphite 9 of the 15 precursors didn't decompose below 650 °C. Most of the processes that grew the metal burn the ligands of Ru, Rh or Ir, and none confirms the model's growth from a chloride, or of a silicide or an aluminide.", "Against the tabulated enthalpies of 26 whole reactions of 12 precursors (halides, carbonyls and RuO₄), for each molecule of precursor, the mean absolute error was 1.57 eV (47% of the mean size) in rev-vdW-DF2, 1.59 (47%) in r²SCAN+rVV10, 1.94 (57%) in optB88-vdW and 1.76 (52%) in RPBE. Every one was too far uphill in every method, so the methods' spread doesn't show this error. VASP repeated three of them in all but RPBE, and was a further 0.05 to 0.36 eV uphill (2% to 13% of the error). In rev-vdW-DF2, 93 differences between them of over 0.3 eV (5.1 on average) were 15% off, and 95% had the right sign. So rev-vdW-DF2 missed our pass mark (0.5 eV and 15%). For 3 that burn two precursors' ligands, the mean absolute error was 5.53 eV (8.9% of the mean size) in rev-vdW-DF2, 4.46 (7.1%) in r²SCAN+rVV10, 5.67 (9.1%) in optB88-vdW and 4.88 (7.8%) in RPBE. So rev-vdW-DF2 missed our pass mark (the same).", "Against 15 barriers of small molecules on Ru, Rh, Ir and NiAl, derived from measurements (three are those of functionals that match molecular beams, one of them RPBE), the mean absolute error was 0.41 eV (46% of the mean size) in rev-vdW-DF2, 0.50 (55%) in r²SCAN+rVV10, 0.35 (39%) in optB88-vdW and 0.16 (18%) in RPBE. On average rev-vdW-DF2 put the 7 from the gas 0.56 eV (77%) too low, the 5 splittings on the surface 0.29 eV (31%) too low and the 3 recombinations 0.28 eV (22%) too high. In rev-vdW-DF2, 29 differences between them of over 0.2 eV (0.87 on average) were 58% off, and 86% had the right sign. So rev-vdW-DF2 missed our pass mark (0.2 eV and 25%, with differences under 50% off and 85% right in sign). RPBE met it. Trends between faces are barely tested. No measured case had a halogen, a precursor or a large ligand, or was on Mo or a silicide.", "Against 9 binding energies of H, O and small molecules on Ru, Rh and Ir, derived from measurements, the mean absolute error was 0.33 eV (29% of the mean size) in rev-vdW-DF2, 0.49 (43%) in r²SCAN+rVV10, 0.33 (29%) in optB88-vdW and 0.29 (25%) in RPBE. In rev-vdW-DF2, all of them were too strong. RPBE's error is mostly that of NH₃ and two alkanes, which it binds too weakly or not at all. In rev-vdW-DF2, 7 differences between them of over 0.2 eV (0.61 on average) were 25% off, and 100% had the right sign. So rev-vdW-DF2 missed our pass mark (0.2 eV and 25%, with differences under 50% off and 85% right in sign). Trends between faces are barely tested. No measured case had a halogen, a precursor or a large ligand, or was on Mo or a compound."], "this_network": {"fragments": 38, "steps": {"with a saddle": 46, "with no saddle on their lowest proposed path": 3, "with an estimated top": 2, "dropped, since a fragment of theirs falls apart by itself": 8, "left out for want of a value": 1}, "layers": 5, "left_out": ["MoCl* + H* → Mo* + HCl*"]}, "how_steps_are_given": "Each functional's list is the reaction energy and the barrier (electronic, in eV), and log10 of the rate constant per second at 200, 300 and 400 °C. All are for the bare face, and count from reactants that lie apart, so crowding changes them. A rate is the constant times each reactant's coverage, and a landing's is for one site at its dose's pressure. The bonds and the prefactor are rev-vdW-DF2's, and the prefactor goes with the electronic barrier at 300 °C. The lists of fastest steps rank only scissions, chosen transfers and desorption, and not additions or most other reverse steps, which may be faster.", "cycle": {"simulation": "rev-vdW-DF2's at 400 °C", "outcome": "no growth of Mo, with solid MoO2 favoured", "route": "A closed route for one unit of film, which doesn't run at any useful rate. It's pieced together from the commonest steps in any of that simulation's cycles, with a preference for taking up a co-reactant and for ordinary by-products. On balance this route takes up no HI.", "net": {"reaction": "MoOCl4(g) + 3 H2(g) → Mo(s) + 4 HCl(g) + H2O(g)", "electronic energy, and free energy at 200, 300 and 400 °C with each gas at 1 bar, in eV": {"rev-vdW-DF2": [0.8, 0.15, -0.02, -0.19], "r²SCAN+rVV10": [0.69, 0.04, -0.13, -0.3], "optB88-vdW": [1.15, 0.51, 0.33, 0.17], "RPBE": [0.68, 0.03, -0.14, -0.3]}, "agreement": "The functionals disagree on the sign at 300 °C, where they differ by up to 0.47 eV, or 303% of its mean size.", "by_other_methods": {"about": "Enthalpy at 298 K, partly from measurement. The gases and the solid's free atoms are in each method, in Gaussians, with rev-vdW-DF2's vibrations. The atoms condense by their elements' measured enthalpies of sublimation (CRC Handbook, 2000), and a compound forms from its elements in rev-vdW-DF2. It has no spin–orbit coupling, whose lowering of a heavy atom would put deposition further downhill. No rate or simulation uses it. Against the tabulated enthalpies of 12 reductions of gaseous halides and oxides by H₂, the mean absolute error was 0.46 eV (20% of the mean size) in ωB97M-V, 0.55 (23%) in ωB97M(2) and 0.35 (15%) in CCSD(T). So ωB97M-V missed our pass mark (0.5 eV and 15%). On the 26 reactions by which the slabs' methods were checked, the mean absolute error was 0.72 eV (21% of the mean size) in ωB97M-V, 0.85 (25%) in ωB97M(2) and 0.32 (9.4%) in CCSD(T). On the 3 that burn ligands, the mean absolute error was 1.68 eV (2.7% of the mean size) in ωB97M-V, 1.68 (2.7%) in ωB97M(2) and 0.32 (2.1%) in CCSD(T) (on the 1 that gave a value). No scored case had Rh or Ir.", "enthalpy_at_25_°C_eV": {"CCSD(T)": -0.89, "ωB97M-V": -1.28, "ωB97M(2)": -0.41}}}, "doses": [{"dose": "MoOCl4", "sum": "MoOCl4(g) + 4 H* → Mo(s) + 4 HCl(g) + O*", "steps": [{"step": "MoOCl4(g) → MoOCl4*", "rev-vdW-DF2": [-6.07, 0.0, 3.7, 3.7, 3.6], "r²SCAN+rVV10": [-6.79, 0.0, 3.7, 3.7, 3.6], "optB88-vdW": [-5.98, 0.0, 3.7, 3.7, 3.6], "RPBE": [-3.88, 0.0, 3.7, 3.7, 3.6]}, {"step": "MoOCl4* → MoCl4* + O*", "note": "In DFT further bonds parted beyond its top.", "rev-vdW-DF2": [-1.16, 0.16, 10.8, 11.0, 11.2], "r²SCAN+rVV10": [-1.18, 0.18, 10.5, 10.8, 11.0], "optB88-vdW": [-1.22, 0.12, 11.1, 11.4, 11.5], "RPBE": [-1.12, 0.12, 11.1, 11.3, 11.5], "bonds_at_the_saddle": "Mo–O 2.56 Å", "log10_prefactor": 12.4}, {"step": "MoCl4* → MoCl2* + 2 Cl*, with no saddle by assumption", "note": "Many starts of MoCl4* fell apart as they relaxed on the learned potential PET-MAD, so the simulation lets it split and rejoin with no saddle, beside any path that has one. DFT didn't test that.", "reaction_energy_eV": {"rev-vdW-DF2": -0.99, "r²SCAN+rVV10": -0.95, "optB88-vdW": -0.99, "RPBE": -1.17}}, {"step": "MoCl2* → MoCl* + Cl*", "rev-vdW-DF2": [0.04, 0.38, 8.8, 9.5, 10.0], "r²SCAN+rVV10": [-0.01, 0.35, 9.1, 9.8, 10.2], "optB88-vdW": [0.06, 0.4, 8.6, 9.3, 9.9], "RPBE": [0.11, 0.49, 7.7, 8.6, 9.2], "bonds_at_the_saddle": "Mo–Cl 2.88 Å", "log10_prefactor": 12.8}, {"step": "MoCl* → Mo* + Cl*", "rev-vdW-DF2": [-0.3, 0.09, 11.7, 11.9, 12.0], "r²SCAN+rVV10": [-0.32, 0.08, 11.8, 12.0, 12.1], "optB88-vdW": [-0.28, 0.09, 11.7, 11.9, 12.0], "RPBE": [-0.19, 0.14, 11.2, 11.5, 11.6], "bonds_at_the_saddle": "Mo–Cl 2.72 Å", "log10_prefactor": 12.7}, {"step": "Mo* → Mo(s)", "reaction_energy_eV": {"rev-vdW-DF2": -1.12, "r²SCAN+rVV10": -1.18, "optB88-vdW": -1.03, "RPBE": -0.99}}, {"step": "H* + O* → OH*", "times": "4", "rev-vdW-DF2": [1.12, 1.76, -4.9, -1.6, 0.7], "r²SCAN+rVV10": [1.17, 1.86, -5.9, -2.5, 0.0], "optB88-vdW": [1.12, 1.82, -5.4, -2.1, 0.3], "RPBE": [1.11, 1.74, -4.6, -1.4, 0.8], "bonds_at_the_saddle": "O–H 1.16 Å", "log10_prefactor": 13.9}, {"step": "Cl* + OH* → HCl* + O*", "times": "4", "note": "Its lowest proposed path had no saddle. Any further barrier is the height of a pose on that path over the lowest one.", "rev-vdW-DF2": [1.37, 1.37, 1.0, 3.4, 5.0], "r²SCAN+rVV10": [1.51, 1.51, -0.5, 2.2, 4.0], "optB88-vdW": [1.35, 1.35, 1.2, 3.6, 5.2], "RPBE": [1.16, 1.16, 2.9, 4.9, 6.3], "log10_prefactor": 15.4}, {"step": "HCl* → HCl(g)", "times": "4", "rev-vdW-DF2": [0.36, 0.36, 10.5, 11.1, 11.4], "r²SCAN+rVV10": [0.43, 0.43, 9.8, 10.4, 10.9], "optB88-vdW": [0.37, 0.37, 10.4, 11.0, 11.3], "RPBE": [-0.06, 0.0, 13.0, 13.1, 13.1], "log10_prefactor": 14.2}]}, {"dose": "H2", "sum": "3 H2(g) + O* → H2O(g) + 4 H*", "steps": [{"step": "H2(g) → H2*", "times": "3", "rev-vdW-DF2": [-0.4, 0.0, 5.8, 5.7, 5.7], "r²SCAN+rVV10": [-0.49, 0.0, 5.8, 5.7, 5.7], "optB88-vdW": [-0.35, 0.0, 5.8, 5.7, 5.7], "RPBE": [-0.21, 0.0, 5.8, 5.7, 5.7]}, {"step": "H2* → 2 H*, with no saddle by assumption", "times": "3", "note": "Many starts of H2* fell apart as they relaxed on the learned potential PET-MAD, so the simulation lets it split and rejoin with no saddle, beside any path that has one. DFT didn't test that.", "reaction_energy_eV": {"rev-vdW-DF2": -1.01, "r²SCAN+rVV10": -1.13, "optB88-vdW": -0.99, "RPBE": -0.95}}, {"step": "H* + O* → OH*", "times": "2", "values": "as above"}, {"step": "2 OH* → H2O* + O*", "rev-vdW-DF2": [0.32, 0.55, 8.0, 8.9, 9.5], "r²SCAN+rVV10": [0.41, 0.61, 7.4, 8.4, 9.1], "optB88-vdW": [0.34, 0.58, 7.7, 8.6, 9.2], "RPBE": [0.06, 0.52, 8.4, 9.2, 9.7], "bonds_at_the_saddle": "O–H 1.19 Å, H–O 1.23 Å", "log10_prefactor": 13.7}, {"step": "H2O* → H2O(g)", "rev-vdW-DF2": [0.68, 0.68, 8.4, 9.4, 10.2], "r²SCAN+rVV10": [0.79, 0.79, 7.2, 8.5, 9.3], "optB88-vdW": [0.69, 0.69, 8.3, 9.4, 10.1], "RPBE": [0.29, 0.29, 12.5, 12.9, 13.1], "log10_prefactor": 15.4}]}]}, "competing_reactions": {"fastest_steps_of_each_reactant_and_ligand": {"MoOCl4*": [{"step": "MoOCl4* → MoOCl2* + 2 Cl*, with no saddle by assumption", "note": "Many starts of MoOCl4* fell apart as they relaxed on the learned potential PET-MAD, so the simulation lets it split and rejoin with no saddle, beside any path that has one. DFT didn't test that.", "reaction_energy_eV": {"rev-vdW-DF2": -1.42, "r²SCAN+rVV10": -1.4, "optB88-vdW": -1.46, "RPBE": -1.45}}, {"step": "MoOCl4* → MoOCl3* + Cl*", "rev-vdW-DF2": [-1.06, 0.0, 12.2, 12.2, 12.2], "r²SCAN+rVV10": [-1.11, 0.0, 12.3, 12.3, 12.3], "optB88-vdW": [-1.06, 0.0, 12.3, 12.3, 12.3], "RPBE": [-0.89, 0.0, 12.3, 12.3, 12.3], "bonds_at_the_saddle": "Mo–Cl 2.58 Å", "log10_prefactor": 12.3}, {"step": "MoOCl4* → MoCl4* + O*", "values": "as above"}, {"step": "MoOCl4* → MoOCl4(g)", "rev-vdW-DF2": [6.07, 6.07, -46.6, -35.5, -27.7], "r²SCAN+rVV10": [6.79, 6.79, -54.3, -41.8, -33.1], "optB88-vdW": [5.98, 5.98, -45.6, -34.7, -27.0], "RPBE": [3.88, 3.88, -23.3, -16.2, -11.3], "log10_prefactor": 17.9}], "HI*": [{"step": "HI* → H* + I*", "rev-vdW-DF2": [-2.44, 0.02, 12.4, 12.4, 12.4], "r²SCAN+rVV10": [-2.66, 0.01, 12.4, 12.4, 12.4], "optB88-vdW": [-2.44, 0.03, 12.3, 12.3, 12.3], "RPBE": [-2.37, 0.04, 12.1, 12.1, 12.2], "bonds_at_the_saddle": "I–H 1.74 Å", "log10_prefactor": 12.5}, {"step": "HI* + O* → OH* + I*", "rev-vdW-DF2": [-1.33, 0.1, 11.8, 11.9, 12.1], "r²SCAN+rVV10": [-1.49, 0.1, 11.8, 12.0, 12.1], "optB88-vdW": [-1.32, 0.12, 11.6, 11.8, 11.9], "RPBE": [-1.26, 0.18, 10.9, 11.2, 11.4], "bonds_at_the_saddle": "I–H 1.75 Å, H–O 1.74 Å", "log10_prefactor": 12.8}, {"step": "Cl* + HI* → HCl* + I*", "rev-vdW-DF2": [0.04, 0.21, 10.9, 11.2, 11.4], "r²SCAN+rVV10": [0.02, 0.22, 10.8, 11.2, 11.4], "optB88-vdW": [0.03, 0.22, 10.8, 11.1, 11.4], "RPBE": [-0.1, 0.24, 10.6, 11.0, 11.3], "bonds_at_the_saddle": "I–H 1.87 Å, H–Cl 1.70 Å", "log10_prefactor": 13.1}, {"step": "HI* → HI(g)", "rev-vdW-DF2": [0.91, 0.91, 5.8, 7.4, 8.5], "r²SCAN+rVV10": [1.01, 1.01, 4.8, 6.6, 7.8], "optB88-vdW": [0.89, 0.89, 6.1, 7.6, 8.7], "RPBE": [0.32, 0.32, 12.2, 12.6, 12.9], "log10_prefactor": 15.4}], "H2*": [{"step": "H2* → 2 H*", "rev-vdW-DF2": [-1.01, 0.07, 12.9, 12.9, 13.0], "r²SCAN+rVV10": [-1.13, 0.05, 13.0, 13.1, 13.1], "optB88-vdW": [-0.99, 0.09, 12.7, 12.8, 12.8], "RPBE": [-0.95, 0.07, 12.9, 12.9, 12.9], "bonds_at_the_saddle": "H–H 1.02 Å", "log10_prefactor": 13.5}, {"step": "H2* → H2(g)", "rev-vdW-DF2": [0.4, 0.4, 10.5, 11.1, 11.6], "r²SCAN+rVV10": [0.49, 0.49, 9.5, 10.3, 10.9], "optB88-vdW": [0.35, 0.35, 11.0, 11.6, 11.9], "RPBE": [0.21, 0.21, 12.6, 12.8, 13.0], "log10_prefactor": 14.7}]}, "the_precursor_alone": {"about": "One dose and purge of the precursor on the clean face at 400 °C, in rev-vdW-DF2's simulation.", "gases_given_off_less_taken_up_per_nm2": {"MoOCl4(g)": -16, "MoCl4(g)": 13, "Cl2(g)": 4.3, "MoOCl3(g)": 1.4, "MoO2Cl2(g)": 0.037}, "left_on_each_nm2": {"O*": 14}, "doubt": "For its gases to leave at 400 °C, the model's crowding has to weaken their binding: MoCl4's by at least 3.1 eV, Cl2's by at least 3.7 eV and MoOCl3's by at least 2.6 eV. On a real face they may stay, or react in another way.", "one_of_its_routes": "MoOCl4(g) → MoCl4(g) + O*", "steps": [{"step": "MoOCl4(g) → MoOCl4*", "values": "as above"}, {"step": "MoOCl4* → MoCl4* + O*", "values": "as above"}, {"step": "MoCl4* → MoCl4(g)", "rev-vdW-DF2": [5.74, 5.74, -42.1, -31.6, -24.3], "r²SCAN+rVV10": [5.91, 5.91, -43.9, -33.1, -25.5], "optB88-vdW": [5.64, 5.64, -41.0, -30.7, -23.5], "RPBE": [3.59, 3.59, -19.2, -12.7, -8.2], "log10_prefactor": 18.9}]}, "by_thermodynamics": {"about": "Each reactant's most favourable overall reaction by itself or with the film, whatever its rate, among the calculated solids and this network's gases, by rev-vdW-DF2's free energy at 300 °C.", "MoOCl4": {"reaction": "3/2 Mo(s) + MoOCl4(g) → 2 MoCl2(s) + 1/2 MoO2(s)", "electronic energy, and free energy at 200, 300 and 400 °C with each gas at 1 bar, in eV": {"rev-vdW-DF2": [-2.94, -1.76, -1.53, -1.3], "r²SCAN+rVV10": [-3.42, -2.24, -2.01, -1.78], "optB88-vdW": [-3.24, -2.06, -1.83, -1.6], "RPBE": [-1.34, -0.16, 0.08, 0.31]}, "agreement": "The functionals disagree on the sign at 300 °C, where they differ by up to 2.09 eV, or 153% of its mean size."}, "HI": {"reaction": "1/2 Mo(s) + HI(g) → 1/2 MoI2(s) + 1/2 H2(g)", "electronic energy, and free energy at 200, 300 and 400 °C with each gas at 1 bar, in eV": {"rev-vdW-DF2": [-0.92, -0.44, -0.35, -0.26], "r²SCAN+rVV10": [-1.01, -0.53, -0.44, -0.35], "optB88-vdW": [-1.03, -0.55, -0.46, -0.37], "RPBE": [-0.55, -0.06, 0.03, 0.12]}, "agreement": "The functionals disagree on the sign at 300 °C, where they differ by up to 0.49 eV, or 153% of its mean size."}, "H2": "none"}, "decomposition_in_the_gas": {"method": "Single points in Gaussian bases in our DFT code, on PBE0-D3(BJ) structures, for the single steps that a search with the learned potential OrbMol-v2 found likeliest. Saddles have transition-state theory's rates, and bonds that break without one a ceiling, from rejoining at every collision. The rates are for 10 Pa of the vapour in 100 Pa of N2, and are forward ones alone, so less is lost where the products rejoin. Surfaces, chains and routes of several steps aren't counted, and can be far faster. Against 5 measured rates of silanes' and aluminium alkyls' eliminations at high pressure, the rates were off by a mean factor of 18.1 in ωB97M-V, 19.8 in PBE0-D3(BJ) and 86.0 in r²SCAN-D4. As free-energy barriers, in ωB97M-V, 8 differences between them of over 0.2 eV (0.68 on average) were 29% off, and 100% had the right sign. So ωB97M-V missed our pass mark (tenfold, with differences under 50% off and 85% right in sign). No transition metal's rate was checked, nor the slowing at low pressure. These rates aren't in the simulation.", "MoOCl4": {"fastest_at_400_°C": "MoOCl4 → MoOCl3 + Cl", "log10 of a ceiling on the calculated channels' forward rate per second at 200, 300 and 400 °C": {"ωB97M-V": [-3.8, -0.9, 1.0], "PBE0-D3(BJ)": [-5.6, -2.3, -0.1], "r²SCAN-D4": [-8.2, -4.3, -1.8], "ωB97M(2)": [-5.7, -2.4, -0.2], "CCSD(T)": [-4.7, -1.6, 0.4]}}, "HI": {"fastest_at_400_°C": "HI → H + I", "log10 of a ceiling on the calculated channels' forward rate per second at 200, 300 and 400 °C": {"ωB97M-V": [-24.1, -18.8, -15.0], "PBE0-D3(BJ)": [-24.3, -18.9, -15.1], "r²SCAN-D4": [-24.6, -19.2, -15.3], "ωB97M(2)": [-24.9, -19.4, -15.6], "CCSD(T)": [-25.1, -19.6, -15.7]}}, "H2": {"fastest_at_400_°C": "H2 → 2 H", "log10 of a ceiling on the calculated channels' forward rate per second at 200, 300 and 400 °C": {"ωB97M-V": [-39.8, -31.6, -25.8], "PBE0-D3(BJ)": [-38.0, -30.1, -24.5], "r²SCAN-D4": [-39.4, -31.3, -25.6], "ωB97M(2)": [-39.8, -31.6, -25.8], "CCSD(T)": [-40.2, -31.9, -26.1]}}}}, "simulated_growth": {"about": "Simulated every 25 °C. Growth is the metal's atoms a nm² in the last cycle, and counts from 0.15. It's unlimited, as in chemical vapour deposition, if it's over 30 or if a dose of the precursor by itself still deposits over a quarter as much after 200 to 1,900 s of it, on the shared steps, which lack any traps or routes that this cycle's add. That deposit may then still be changing, by tenfold or more. What one reactant deposits otherwise is named at about that share, and etching is a net loss of the metal. Such rates assume an endless supply of gas. Self-limited growth needn't be saturated, since the cycle may clear the residues that stop a reactant by itself. A window is where growth is self-limited, the metal's share of the deposit is within 9 at.% of the film's, the precursor doesn't go on depositing with its residues, and no foreign solid is named. One is named only if it's favoured at the end of every dose (in unlimited growth, of the precursor's), among the elements and the incomplete set of compounds, nearly all binary, that were calculated. The face also has to hold over one atom a nm² of each of its foreign elements, even if only in whole ligands, so a solid may be favoured within a window too. Of several, the one that gains most for each of its atoms is named, though another may be more stable. All four functionals put every checked deposition from a halide, a carbonyl or RuO4 too far uphill, by about half of its enthalpy's mean size, so a lack of growth, or etching, may be false even where they agree.", "doubt": "Near or below the simulated amounts of O*, DFT's layers rebuild the face or react, so their saturation is unsure, and a real face may go on reacting.", "rev-vdW-DF2": {"outcomes": {"50 °C": "no growth of Mo, with solid MoI2 favoured", "75 to 425 °C": "no growth of Mo, with solid MoO2 favoured", "450 to 650 °C": "no growth of Mo"}, "°C": [100, 150, 200, 250, 300, 350, 400], "Mo in a cycle": [0, 0, 0, 0, 0, 0, 0], "Mo from the precursor alone": [0, 0, 0, 0, 0, 0, 0], "at_400_°C_where_the_cycles_give_no_growth": {"left_on_each_nm2": {"O*": 14, "I*": 7.1}}}, "r²SCAN+rVV10": {"outcomes": {"50 to 425 °C": "no growth of Mo, with solid MoO2 favoured", "450 to 650 °C": "no growth of Mo"}, "°C": [100, 150, 200, 250, 300, 350, 400], "Mo in a cycle": [0, 0, 0, 0, 0, 0, 0], "Mo from the precursor alone": [0, 0, 0, 0, 0, 0, 0], "still_changing_in_the_last_cycle": "650 °C", "at_400_°C_where_the_cycles_give_no_growth": {"left_on_each_nm2": {"O*": 14, "I*": 7.1}}}, "optB88-vdW": {"outcomes": {"50 to 100 °C": "no growth of Mo, with solid MoI2 favoured", "125 to 475 °C": "no growth of Mo, with solid MoO2 favoured", "500 to 650 °C": "no growth of Mo"}, "°C": [100, 150, 200, 250, 300, 350, 400], "Mo in a cycle": [0, 0, 0, 0, 0, 0, 0], "Mo from the precursor alone": [0, 0, 0, 0, 0, 0, 0], "at_400_°C_where_the_cycles_give_no_growth": {"left_on_each_nm2": {"O*": 14, "I*": 7.1}}}, "RPBE": {"outcomes": {"50 to 350 °C": "no growth of Mo, with solid Mo4O11 favoured", "375 to 625 °C": "no growth of Mo", "650 °C": "etching"}, "°C": [100, 150, 200, 250, 300, 350, 400], "Mo in a cycle": [0, 0, 0, -0.0099, -0.014, -0.016, -0.018], "Mo from the precursor alone": [0, 0, 0, 0, 0, 0, 0], "at_400_°C_where_the_cycles_give_no_growth": {"left_on_each_nm2": {"O*": 14, "I*": 5.3}}}, "rev-vdW-DF2, if every adsorbate crowds every other": {"50 to 475 °C": "no growth of Mo, with solid MoO2 favoured", "500 to 650 °C": "no growth of Mo"}, "rev-vdW-DF2, if a metal atom can join or leave the film with one halogen, as at a kink": {"50 °C": "no growth of Mo, with solid MoI2 favoured", "75 to 425 °C": "no growth of Mo, with solid MoO2 favoured", "450 to 650 °C": "no growth of Mo"}}, "one_simulated_cycle": {"about": "Cycle 3 of rev-vdW-DF2's simulation at 400 °C, on each nm². Only the largest amounts are given.", "doses": [{"dose": "MoOCl4", "gases_given_off_less_taken_up": {"MoOCl4(g)": -0.03, "MoCl4(g)": 0.029}, "left_after_its_purge": {"O*": 14, "I*": 7.1}}, {"dose": "HI", "gases_given_off_less_taken_up": {"HI(g)": -81, "H2(g)": 40, "I2(g)": 40, "I(g)": 0.64}, "left_after_its_purge": {"O*": 14, "I*": 7.1}}, {"dose": "H2", "gases_given_off_less_taken_up": {"H2(g)": -0.04, "H2O(g)": 0.029, "HI(g)": 0.023}, "left_after_its_purge": {"O*": 14, "I*": 7.1}}]}, "simulated_window_up_to_400_°C": {"rev-vdW-DF2": "none", "r²SCAN+rVV10": "none", "optB88-vdW": "none", "RPBE": "none", "agreement": "No functional has one.", "rev-vdW-DF2, if every adsorbate crowds every other": "none", "rev-vdW-DF2, if the steps whose tops weren't found have no barrier": "none", "rev-vdW-DF2, if a metal atom can join or leave the film with one halogen, as at a kink": "none"}}